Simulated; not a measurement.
{"formula": "MgRhCuZn", "space_group": "F-43m", "property": "Bader charges", "method": {"name": "r²SCAN, with Bader's analysis of the density", "program": "our DFT code", "known_error": "In our tests on over 100 crystals, our DFT code's and VASP's mean charges of an element differed by 0.01 e in the median, and by about 0.3 e at most, in perchlorates, where our DFT code's match a calculation with all the electrons."}, "notes": ["A Bader charge is not an oxidation state: in a salt it's usually smaller, and in an alloy it also counts how the atoms share the space.", "Our own script averages the atoms' charges, and gives any maximum of the density on a bond between two like atoms of a non-metal or metalloid to those atoms.", "Electrons between the atoms, as in an electride, count as an atom's unless the density has a maximum there."], "structure": {"cell": {"a": 6.029}, "sites": [["Mg", "4a", 0, 0, 0], ["Rh", "4c", 0.25, 0.25, 0.25], ["Cu", "4d", 0.75, 0.75, 0.75], ["Zn", "4b", 0.5, 0.5, 0.5]], "relaxed_in": "r²SCAN", "starting_structure": "a calculated one from the Open Quantum Materials Database"}, "values": {"mean_charges_e": {"Mg": 1.59, "Rh": -1.3, "Cu": -0.42, "Zn": 0.13}, "mean_basin_volumes_Å3": {"Mg": 5.1, "Rh": 21.6, "Cu": 15.2, "Zn": 12.9}}, "ground_state": {"method": "r²SCAN", "program": "our DFT code", "energy_above_hull_meV_per_atom": 42, "magnetic_order": "none"}, "run_times": {"this_property": ["Our DFT code, r²SCAN single point with Bader charges (4 atoms, 16×16×16 k-mesh): 14 s on 4 vCPUs (AMD EPYC)."]}}